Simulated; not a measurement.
{"material": "amorphous SiO₂/largely crystalline HfO₂ with an oxide layer of 75% Zr and 25% Lu", "family": "dipole layers between amorphous silica and largely crystalline hafnia", "design": {"dopant": "Zr", "codopant": "Lu", "share": 25}, "added_cations_1e14_per_cm2": {"Lu": 1.81, "Zr": 5.44}, "method": "Learned potentials made this structure. NEP89 quenched the two films, and PET-MAD relaxed them, and then, with every mass set to 25 u, melted the middle of the stack at 5000 K, held it at 3200 K for 4.5 ps, cooled it to 1400 K in 9 ps and then to 100 K, and relaxed it. r²SCAN at 500 eV (PAW, Γ point, dipole correction) then relaxed it for up to 12 steps, towards 0.12 eV/Å. Atoms tagged 0 stayed where the potentials put them, and those tagged 2 moved as one body. The undoped stacks' and crystalline oxides' values were calculated beforehand in the DFT code, with the same PAW files. A threshold shift is the vacuum step of a blank, which is the same stack with a layer of HfO₂, less this stack's.", "check_against_measurements": "This method missed its check: for six elements, differences between mean shifts were 0.32 V off, where 0.25 was allowed and predicting no change gives 0.44. That supports a large change's direction, and not its size. The other quantities are unchecked. No measured shift was compared for Lu. No measured shift was compared for Zr.", "limits": "There is no silicon channel, gate metal or fixed charge, and the layer was put at the interface by hand. The potentials have no explicit long-range electrostatics. PET-MAD's energies favour large dipoles more than r²SCAN's do, so it probably exaggerates differences between layers. The slab's free faces can set its gap. The melt's height is fixed by an assumed volume for each oxide, which the added thickness mostly repeats.", "note": "This is one small glass. Its step scatters from glass to glass by 0.6 to 1.2 V, depending on the layer, so only the mean of many is a prediction. A state's shares are as the DFT code divides it among the atoms, and another division would give other shares.", "zero_of_the_shifts": "The blank only adds HfO₂ to HfO₂, which should shift nothing, yet its vacuum step lies 0.26 ± 0.05 V from that of the stack with no layer, for an unknown cause. So the zero of these shifts is unsure by about that much, and those from the blank were mostly more negative than the measured ones. This layer's mean shift is negative from the blank and positive from the stack with no layer, so the calculation doesn't show which way it moves a threshold.", "threshold_shift_of_all_cells_V": {"mean": -0.093, "standard_error": 0.061, "cells": 127, "mean_from_the_stack_with_no_layer": 0.165}, "r2SCAN": {"vacuum_step_hafnia_less_silica_eV": -1.875, "slab_gap_eV": 3.623, "highest_filled_state_shares": {"O": 0.96, "Si": 0.01, "Hf": 0.02, "Zr": 0.01, "Lu": 0.0}, "lowest_empty_state_shares": {"O": 0.39, "Si": 0.0, "Hf": 0.6, "Zr": 0.01, "Lu": 0.0}, "threshold_shift_V": 0.351, "largest_force_left_eV_per_angstrom": 0.101, "dopants": {"Lu": {"effective_coordination_number": 4.93, "oxygen_bond_angstrom": 2.181, "share_of_its_oxygens_on_Si": 0.2, "share_of_its_oxygens_on_Hf": 0.6}, "Zr": {"effective_coordination_number": 4.58, "oxygen_bond_angstrom": 2.037, "share_of_its_oxygens_on_Si": 0.42, "share_of_its_oxygens_on_Hf": 0.58}}, "Si_O_Si_bridges": 39, "oxygens_on_one_Si": 18, "O_O_bonds": 0}, "structure_from_the_learned_potentials": {"cell_angstrom": [10.5, 10.5, 29.0], "elements": "O Si Si O O O Si O O O O Si O Si Si O Si Si O O O Si Si O O O O O O O O O Si O O O Si Si O O O Si O O O O Si O Si O Si O O O O Si O O Si Si O O Si Si O O Si O Si O O O Hf O O Hf O O Hf O O O Hf Hf Hf O O Hf O O Hf O O Hf O O O Hf O O O O O O Hf Hf O O O O O O O O O O O Hf Hf O O O O O O Hf Hf O O Hf O O Hf Hf Hf O O O O Hf O Hf Hf Hf O O O O Zr O O O Zr O O O Zr O Zr Zr Lu O Lu O O Zr O", "tags": "11011110011110101111101110110111100101000000001100000110011111001001000012212211222112212211122211111112211121121222122111212212221122222111122111111111111111111111111", "positions_angstrom": [[1.466, 2.534, 9.658], [1.567, 7.986, 9.328], [0.545, 3.571, 8.789], [3.059, 2.999, 11.871], [0.024, 4.565, 10.002], [8.931, 0.987, 12.472], [9.162, 1.95, 16.11], [4.433, 6.752, 5.202], [5.133, 9.379, 5.698], [6.67, 8.726, 9.183], [4.846, 5.566, 9.452], [0.2, 4.988, 11.579], [0.32, 9.567, 12.935], [8.955, 9.348, 6.839], [6.18, 6.216, 15.634], [5.259, 4.156, 5.258], [3.002, 4.353, 12.767], [7.56, 7.982, 10.32], [5.742, 1.786, 13.396], [8.285, 0.603, 15.989], [9.967, 3.899, 12.554], [8.358, 6.497, 8.093], [3.385, 9.703, 11.107], [8.838, 3.012, 14.924], [4.591, 9.438, 10.107], [4.256, 7.725, 7.64], [8.415, 6.739, 9.69], [10.06, 6.454, 11.844], [6.817, 6.023, 8.016], [1.219, 7.374, 14.608], [8.554, 9.23, 10.636], [0.217, 1.617, 16.109], [5.809, 10.117, 9.32], [9.848, 2.943, 7.815], [9.446, 10.3, 8.053], [8.456, 8.51, 14.066], [4.066, 5.213, 5.636], [2.081, 1.982, 11.092], [5.896, 3.523, 7.669], [5.955, 1.586, 5.743], [10.474, 4.151, 5.526], [6.244, 3.152, 6.123], [1.408, 8.662, 7.876], [2.59, 8.597, 5.635], [10.284, 9.016, 5.914], [8.441, 7.936, 7.413], [8.88, 4.155, 13.757], [0.014, 0.218, 10.442], [6.064, 0.06, 6.357], [7.864, 3.404, 5.936], [1.165, 8.214, 6.343], [2.559, 4.74, 5.189], [1.379, 4.453, 7.692], [6.49, 0.86, 10.098], [3.003, 0.728, 10.752], [1.242, 4.994, 6.14], [0.971, 6.608, 6.172], [2.427, 6.611, 9.151], [10.371, 0.402, 12.077], [9.754, 9.61, 9.575], [2.206, 8.74, 10.575], [6.781, 4.296, 10.16], [9.262, 3.897, 6.601], [3.867, 6.323, 8.429], [6.824, 7.299, 11.619], [5.434, 0.229, 7.857], [4.122, 8.143, 6.042], [10.484, 8.14, 9.629], [6.134, 4.733, 8.73], [9.126, 5.378, 7.242], [7.634, 10.082, 6.2], [3.843, 5.244, 7.236], [6.597, 8.426, 13.665], [5.507, 7.768, 21.994], [5.506, 10.491, 21.801], [1.89, 0.764, 16.673], [9.007, 7.767, 21.993], [7.259, 5.281, 23.756], [8.987, 3.253, 19.68], [5.863, 9.765, 15.034], [9.009, 10.491, 21.802], [0.256, 2.841, 23.806], [9.007, 3.988, 23.383], [1.867, 2.482, 19.338], [3.517, 4.419, 16.277], [3.756, 5.282, 23.756], [9.005, 2.517, 21.993], [5.37, 7.8, 19.75], [3.756, 8.09, 23.808], [7.256, 2.84, 23.811], [9.503, 0.139, 19.553], [7.185, 7.062, 20.139], [4.565, 6.046, 15.844], [9.008, 9.238, 23.384], [0.258, 8.09, 23.807], [0.258, 0.032, 23.758], [7.445, 4.09, 12.975], [1.917, 5.692, 19.459], [3.974, 6.369, 20.095], [6.769, 7.642, 16.208], [5.937, 9.174, 18.438], [0.088, 9.099, 20.13], [0.066, 1.798, 20.264], [0.256, 5.282, 23.756], [2.008, 3.988, 23.382], [7.106, 9.633, 16.758], [8.675, 2.683, 17.596], [3.357, 1.246, 20.157], [7.257, 0.03, 23.758], [4.048, 9.2, 20.185], [1.5, 9.332, 16.212], [9.009, 5.241, 21.798], [2.528, 2.62, 17.451], [2.008, 10.49, 21.801], [5.508, 5.242, 21.8], [5.508, 2.517, 21.995], [7.944, 1.476, 20.003], [5.508, 3.988, 23.383], [7.256, 6.653, 22.282], [2.056, 7.77, 18.688], [5.009, 4.713, 18.019], [0.264, 6.454, 20.227], [2.008, 2.516, 21.993], [6.479, 9.813, 12.317], [3.757, 2.841, 23.809], [3.757, 1.401, 22.284], [5.128, 4.213, 19.888], [7.258, 8.089, 23.81], [2.006, 5.242, 21.8], [2.007, 9.238, 23.384], [3.118, 3.966, 19.856], [4.998, 2.994, 16.002], [0.256, 6.652, 22.282], [5.508, 9.238, 23.384], [0.256, 1.402, 22.283], [2.007, 7.768, 21.991], [3.757, 0.032, 23.759], [0.96, 0.458, 18.569], [0.465, 4.03, 19.28], [2.109, 9.54, 19.646], [10.012, 7.114, 17.387], [7.256, 1.402, 22.284], [3.756, 6.653, 22.282], [4.892, 0.442, 18.939], [6.968, 4.928, 16.249], [7.282, 4.206, 19.402], [8.554, 9.444, 18.296], [5.924, 0.866, 17.111], [5.023, 1.145, 15.052], [9.236, 5.622, 14.359], [4.407, 5.082, 12.414], [3.614, 9.355, 12.657], [6.504, 3.336, 17.375], [1.735, 5.147, 12.111], [1.023, 1.54, 12.257], [3.316, 10.364, 17.953], [1.25, 7.369, 16.729], [3.068, 0.681, 14.995], [9.964, 7.321, 13.599], [6.268, 5.275, 11.93], [2.078, 9.363, 14.06], [2.873, 4.166, 14.392], [9.206, 7.519, 19.28], [6.302, 6.414, 13.984], [5.454, 2.409, 19.101], [7.008, 1.102, 12.0], [2.132, 5.519, 17.385]]}, "structure_after_r2SCAN": {"cell_angstrom": [10.5, 10.5, 29.0], "elements": "O Si Si O O O Si O O O O Si O Si Si O Si Si O O O Si Si O O O O O O O O O Si O O O Si Si O O O Si O O O O Si O Si O Si O O O O Si O O Si Si O O Si Si O O Si O Si O O O Hf O O Hf O O Hf O O O Hf Hf Hf O O Hf O O Hf O O Hf O O O Hf O O O O O O Hf Hf O O O O O O O O O O O Hf Hf O O O O O O Hf Hf O O Hf O O Hf Hf Hf O O O O Hf O Hf Hf Hf O O O O Zr O O O Zr O O O Zr O Zr Zr Lu O Lu O O Zr O", "tags": "11011110011110101111101110110111100101000000001100000110011111001001000012212211222112212211122211111112211121121222122111212212221122222111122111111111111111111111111", "positions_angstrom": [[1.542, 2.579, 9.608], [1.65, 8.054, 9.342], [0.545, 3.571, 8.789], [3.04, 3.243, 11.765], [-0.092, 4.546, 9.967], [8.863, 1.394, 12.296], [8.98, 2.326, 15.845], [4.433, 6.752, 5.202], [5.133, 9.379, 5.698], [6.818, 8.94, 9.054], [4.867, 5.611, 9.466], [0.032, 5.158, 11.494], [0.184, 9.869, 12.798], [8.955, 9.348, 6.839], [5.915, 6.68, 15.326], [5.259, 4.156, 5.258], [2.846, 4.637, 12.579], [7.6, 8.136, 10.208], [5.608, 2.277, 13.067], [8.21, 0.928, 15.709], [9.839, 4.16, 12.582], [8.358, 6.497, 8.093], [3.558, 9.805, 11.099], [8.414, 3.431, 14.804], [4.782, 9.71, 10.124], [4.256, 7.725, 7.64], [8.412, 6.823, 9.672], [9.874, 6.62, 11.733], [6.817, 6.023, 8.016], [1.015, 7.726, 14.318], [8.627, 9.297, 10.658], [0.045, 2.138, 15.641], [5.993, 10.325, 9.289], [9.848, 2.943, 7.815], [9.446, 10.3, 8.053], [8.125, 8.831, 13.767], [4.066, 5.213, 5.636], [2.101, 2.134, 11.09], [5.896, 3.523, 7.669], [5.955, 1.586, 5.743], [10.474, 4.151, 5.526], [6.244, 3.152, 6.123], [1.408, 8.662, 7.876], [2.59, 8.597, 5.635], [10.284, 9.016, 5.914], [8.441, 7.936, 7.413], [8.673, 4.57, 13.657], [-0.018, 0.442, 10.36], [6.064, 0.06, 6.357], [7.864, 3.404, 5.936], [1.165, 8.214, 6.343], [2.559, 4.74, 5.189], [1.379, 4.453, 7.692], [6.722, 1.151, 9.827], [3.013, 0.816, 10.996], [1.242, 4.994, 6.14], [0.971, 6.608, 6.172], [2.442, 6.637, 9.169], [10.274, 0.724, 11.971], [9.808, 9.715, 9.587], [2.418, 8.834, 10.507], [6.726, 4.272, 10.174], [9.262, 3.897, 6.601], [3.867, 6.323, 8.429], [6.629, 7.612, 11.391], [5.434, 0.229, 7.857], [4.122, 8.143, 6.042], [10.606, 8.29, 9.756], [6.134, 4.733, 8.73], [9.126, 5.378, 7.242], [7.634, 10.082, 6.2], [3.843, 5.244, 7.236], [6.245, 8.915, 13.267], [5.245, 8.328, 21.57], [5.244, 11.051, 21.377], [1.693, 1.249, 16.223], [8.744, 8.328, 21.569], [6.996, 5.842, 23.331], [8.763, 3.787, 19.347], [5.669, 10.256, 14.706], [8.747, 11.051, 21.377], [-0.006, 3.401, 23.381], [8.744, 4.549, 22.958], [1.615, 2.999, 18.916], [3.296, 4.869, 16.004], [3.494, 5.842, 23.332], [8.742, 3.077, 21.569], [5.083, 8.324, 19.323], [3.494, 8.65, 23.384], [6.994, 3.4, 23.387], [9.219, 0.686, 19.13], [6.894, 7.576, 19.734], [4.293, 6.517, 15.494], [8.746, 9.798, 22.96], [-0.005, 8.65, 23.383], [-0.005, 0.592, 23.334], [7.302, 4.505, 12.784], [1.668, 6.211, 19.1], [3.698, 6.894, 19.692], [6.467, 8.078, 15.97], [5.664, 9.708, 18.054], [-0.17, 9.669, 19.72], [-0.184, 2.316, 19.854], [-0.007, 5.842, 23.332], [1.745, 4.548, 22.958], [6.876, 10.066, 16.394], [8.546, 3.003, 17.358], [3.095, 1.779, 19.74], [6.994, 0.591, 23.334], [3.776, 9.728, 19.794], [1.35, 9.78, 15.836], [8.746, 5.802, 21.374], [2.307, 3.11, 17.046], [1.745, 11.051, 21.377], [5.245, 5.802, 21.376], [5.245, 3.077, 21.571], [7.642, 2.002, 19.671], [5.245, 4.548, 22.958], [6.994, 7.213, 21.858], [1.818, 8.301, 18.312], [4.79, 5.208, 17.64], [0.012, 7.013, 19.824], [1.745, 3.076, 21.569], [6.493, 10.404, 12.069], [3.495, 3.401, 23.384], [3.494, 1.962, 21.86], [4.889, 4.725, 19.489], [6.995, 8.65, 23.386], [1.744, 5.802, 21.375], [1.745, 9.798, 22.959], [2.878, 4.479, 19.452], [4.794, 3.47, 15.671], [-0.006, 7.212, 21.857], [5.245, 9.798, 22.96], [-0.007, 1.962, 21.859], [1.744, 8.328, 21.567], [3.494, 0.592, 23.335], [0.707, 0.995, 18.119], [0.227, 4.559, 18.916], [1.843, 10.09, 19.238], [9.737, 7.641, 17.005], [6.994, 1.962, 21.86], [3.494, 7.213, 21.858], [4.663, 0.971, 18.546], [6.728, 5.405, 15.936], [7.061, 4.702, 18.987], [8.236, 9.915, 18.007], [5.788, 1.386, 16.734], [4.842, 1.641, 14.697], [9.04, 6.024, 14.252], [4.21, 5.438, 12.269], [3.863, 9.316, 12.622], [6.328, 3.788, 17.009], [1.592, 5.367, 11.87], [0.951, 1.824, 12.198], [3.093, 10.913, 17.55], [1.004, 7.822, 16.397], [2.914, 1.064, 14.589], [9.693, 7.706, 13.366], [6.058, 5.619, 11.768], [2.028, 9.612, 13.795], [2.623, 4.478, 14.176], [8.92, 8.041, 18.894], [6.075, 6.844, 13.69], [5.203, 2.927, 18.693], [7.0, 1.723, 11.716], [1.886, 6.008, 17.052]]}, "run_times": ["melt and quench of 2 cells with the learned potential PET-MAD, 64 runs (167 atoms): 2,313 to 8,141 s each on 4 vCPUs (AMD EPYC, Intel Xeon).", "r²SCAN relaxation, 128 runs (167 atoms): 123 to 738 s each on 16 vCPUs (AMD EPYC, Intel Xeon).", "HSE06 single point, 4 runs (167 atoms): 659 to 696 s each on 16 vCPUs (AMD EPYC)."]}